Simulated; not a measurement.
{"formula": "Sn2SbO6", "space_group": "P4_2/mnm", "property": "relaxed structure and formation energy", "method": {"name": "r²SCAN", "program": "our DFT code", "known_error": "On oxides and halides in our tests, it missed measured formation enthalpies by 0.07 eV per atom and volumes by 1% on average. Its competing phases and elements may have used any of our builds. Put on one zero, their energies agreed within 0.13 meV per atom in nine of ten, but about one magnetic run in fifty ended in another state."}, "notes": ["A learned potential took the relaxation's first steps, and DFT finished it. No distortion of lower symmetry was looked for, except any that an order of spins or orbitals brings, so the crystal may be unstable against one.", "The values with spin–orbit coupling rest on a further run, with no atom moved. All the others leave it out. In our tests on six compounds, our DFT code and VASP differed by 0.01 eV per atom on average in the coupling's effect on the formation energy.", "The hull is built from a list of measured and predicted phases of these elements, in the same method. Most of those were relaxed by a learned potential and then loosely by DFT, which in a few left the potential's cell as it was.", "The states at the Fermi level are averaged over about 0.1 eV.", "A label such as O1 counts that element's sites, in the structure's order.", "Our list of phases has no other structure of this formula, so none was compared."], "caution": "Some of these results are doubtful; see the notes after them.", "structure": {"cell": {"a": 4.816, "c": 9.77}, "sites": [["Sn", "4e", 0, 0, 0.3334], ["Sb", "2a", 0, 0, 0], ["O", "4f", 0.3066, 0.3066, 0], ["O", "8j", 0.306, 0.306, 0.3323]], "relaxed_in": "r²SCAN", "before_relaxation": {"source": "a calculated one from the Alexandria database", "space_group": "P4_2/mnm", "cell": {"a": 4.883, "c": 9.878}, "sites": [["Sn", "4e", 0, 0, 0.3335], ["Sb", "2a", 0, 0, 0], ["O", "4f", 0.3059, 0.3059, 0], ["O", "8j", 0.3074, 0.3074, 0.3334]]}}, "values": {"formation_energy_eV_per_atom": -1.638, "energy_above_hull_meV_per_atom": 108, "cohesive_energy_eV_per_atom": 4.54, "band_gap_eV": 0.0, "states_at_fermi_level_per_eV_per_atom": 0.23, "unenhanced_sommerfeld_coefficient_mJ_per_K2_per_mol_of_atoms": 0.55, "density_g_per_cm3": 6.67, "volume_Å3_per_atom": 12.59, "magnetic_order": "none", "formation_energy_with_spin_orbit_eV_per_atom": -1.627, "band_gap_with_spin_orbit_eV": 0.0, "states_at_fermi_level_with_spin_orbit_per_eV_per_atom": 0.23, "dimensions_of_bonding": 3, "is_polar": false, "nearest_neighbours_Å": {"Sn–O": 2.08, "Sb–O": 2.09}, "neighbours": {"Sn": "6 O (2 at 2.08 and 4 at 2.09 Å) [SnO₆ octahedron, angles 78 to 102°]", "Sb": "6 O (2 at 2.09 and 4 at 2.10 Å) [SbO₆ octahedron, angles 78 to 102°]", "O1": "1 Sb at 2.09 Å and 2 Sn at 2.09 Å", "O2": "2 Sn at 2.08 and 2.09 Å and 1 Sb at 2.10 Å"}, "shortest_distances_of_other_pairs_Å": {"Sn–Sn": 3.26, "Sn–Sb": 3.26}, "lowest_mixture_of_other_formulas": [{"formula": "SnO2", "space_group": "P4_2/mnm", "share_of_atoms": 0.667, "formation_energy_eV_per_atom": -1.869, "structure_is_from": "the Materials Project"}, {"formula": "SbO2", "space_group": "C2/c", "share_of_atoms": 0.333, "formation_energy_eV_per_atom": -1.499, "structure_is_from": "the Materials Project"}], "energy_above_that_mixture_meV_per_atom": 108}, "notes_on_the_results": {"notes": ["Through its 6 O, Sn shares edges with 1 Sn and 1 Sb, and corners with 4 Sn (Sn–O–Sn 130°) and 4 Sb. Through its 6 O, Sb shares edges with 2 Sn, and corners with 8 Sn.", "The formation energy is relative to grey Sn, rhombohedral Sb and O₂ molecules.", "No moments survive from a start with parallel spins.", "Its electrons could fill whole bands, but these overlap the next by at least 1.67 eV.", "By the formula's charges, its Sb has a partly filled s shell, so in the real crystal those ions may split into two valences and open a gap. In our tests BaBiO₃, SrBiO₃ and BiO₂ were metals with one Bi site, but had gaps in lower forms with two."]}, "run_times": {"relaxation_and_ground_state": ["The learned potential PET-MAD, first guess at the structure, which DFT may not use (18 atoms): 15 s on 4 vCPUs (Intel Xeon).", "Our DFT code, r²SCAN single point, 4 runs (18 atoms): from 11 s (72 k-points, light settings) to 28 s (384 k-points) on 4 vCPUs (Intel Xeon), summing to 76 s.", "Our DFT code, r²SCAN relaxation (18 atoms, 192 k-points, 5 steps): 11 s on 16 vCPUs (AMD EPYC).", "Our DFT code, r²SCAN single point with band energies (18 atoms, 192 k-points, bands at 121 k-points): 26 s on 16 vCPUs (Intel Xeon).", "Our DFT code, r²SCAN single point with density of states (18 atoms, 72 k-points, 576-point k-mesh for the density of states): 9 s on 16 vCPUs (AMD EPYC).", "Our DFT code, r²SCAN+SOC single point with density of states (18 atoms, 72 k-points, 576-point k-mesh for the density of states): 23 s on 16 vCPUs (AMD EPYC).", "Together these used 24 vCPU-minutes."]}}